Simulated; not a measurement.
{"formula": "MgSi2B12", "space_group": "Pnma", "property": "point defect", "of": {"defect": "Mg vacancy"}, "method": {"name": "r²SCAN supercell at one k-point, searched from several starting structures in PBEsol, corrected for its size, and set against HSE06's band edges", "program": "VASP 6.6.1, with our DFT code for the band edges and the permittivity, and pydefect 0.10.1 for the correction"}, "notes": ["Charges from +2 to −2 were calculated, in a supercell of 120 atoms whose images lie 10.4 Å apart. There, at one mean-value k-point, away from Γ, VASP relaxed eight defect structures with PBEsol, and then, with r²SCAN, the best at each charge that the defect held. A relaxation stops, often at its first step in the second functional, once it is predicted to gain under 4 meV more in the first or 8 meV in the second, and that gain is counted. One that runs out of steps may have up to 50 meV left. The size correction (after Kumagai and Oba) uses a static permittivity of 9.2 to 11.9 by axis.", "The remaining notes are on the crystal's structure and ground state.", "The gap in r²SCAN is typically 20 to 30% too narrow, by our tests."], "caution": "Some of these results are doubtful; see the notes after them.", "structure": {"cell": {"a": 11.003, "b": 6.113, "c": 8.377}, "sites": [["Mg", "4c", 0.0709, 0.25, 0.1589], ["Si", "4c", 0.0817, 0.25, 0.8679], ["Si", "4c", 0.4155, 0.25, 0.1012], ["B", "4c", 0.1007, 0.25, 0.4454], ["B", "4c", 0.1534, 0.25, 0.6487], ["B", "4c", 0.3526, 0.25, 0.3454], ["B", "4c", 0.403, 0.25, 0.5569], ["B", "8d", 0.1693, 0.5148, 0.9668], ["B", "8d", 0.1728, 0.017, 0.5301], ["B", "8d", 0.2082, 0.5919, 0.1662], ["B", "8d", 0.213, 0.091, 0.3335]], "relaxed_in": "r²SCAN", "starting_structure": "a measured one from the Crystallography Open Database"}, "values": {"host_band_gap_eV": 2.64, "stable_charges": [-1, -2], "further_charges_may_be_stable": true, "transition_levels": [{"charges": "-1/-2", "above_valence_band_eV": null, "below_conduction_band_eV": null}], "formation_energy_with_fermi_level_at_valence_band_top_eV": {"-1": null, "-2": 2.81}, "formation_energy_with_fermi_level_in_mid_gap_eV": 0.17, "growth_for_these_energies": {"favours_the_defect": "most", "chemical_potentials_from_elements_at_0_K_eV": {"Mg": -1.66}, "in_equilibrium_with": ["elemental B", "solid SiB₃ from the Materials Project"]}, "opposite_growth": {"chemical_potentials_from_elements_at_0_K_eV": {"Mg": -0.31}, "in_equilibrium_with": ["elemental Si", "solid MgB₄ from the Materials Project"], "adds_to_formation_energy_eV": 1.35}}, "ground_state": {"method": "r²SCAN", "program": "our DFT code", "energy_above_hull_meV_per_atom": 0, "magnetic_order": "none"}, "notes_on_the_results": {"notes": ["Aligned by the mean electrostatic potential, HSE06's valence-band top lies 0.44 eV below r²SCAN's, and its conduction-band bottom 0.08 eV above r²SCAN's, whose gap is 2.11 eV with the supercell's settings. Unless it is said below, a deep level stays put while those edges move, so its depth changes by that edge's shift.", "The level (−1/−2) isn't settled: at a charge of −1, no state was found that holds its hole, but with a calculated band mass of 1.5 free-electron masses that would be bound too tightly for a hydrogen-like model. It isn't known whether the defect can turn positive.", "At a charge of −2, its 9 nearest B (at first 2.35 to 2.58 Å away) move by under 0.05 Å on average, and its 2 nearest Si (at first 2.44 to 2.64 Å away) move about 0.15 Å inwards.", "These further numbers aren't settled. With a calculated band mass of 1.5 free-electron masses, a hydrogen-like model would bind the hole at a charge of −1 by roughly 0.8 eV, though it doesn't hold for so tight an orbit.", "Whether a charge more positive than −1 is stable isn't known, since that turns on an energy that this method can't give.", "These numbers aren't settled, and are only for information. With the Fermi level at the valence-band top, the formation energy came out at 2.36 eV or less at a charge of 0 and 2.56 eV or less at −1. A bound isn't a run's energy, but that of the next charge with a weakly bound carrier added.", "With the Fermi level less than 1.23 eV below the conduction-band bottom its energy is below zero, so it would form until it had pushed the Fermi level back.", "HSE06 often makes so wide a gap too narrow, by a few tenths of an eV or, in the widest, by over 2 eV, so levels may lie further from one edge or both than is given, and one just inside the true gap may be missed. The edges' error also passes into the formation energies of charged states, and of those with a shallow or localised carrier."], "on_the_method": {"known_error": "This sort of defect wasn't checked systematically, but donors' levels deeper than 0.1 eV were 0.4 eV from measured ones on average, and anion vacancies' 0.6 eV; formation energies were 0.5 eV off for Schottky and Frenkel pairs, nearly all in halides, and a like calculation of neutral oxygen vacancies was 0.8 eV off."}}, "run_times": {"this_property": ["Our DFT code, r²SCAN single point (60 atoms, 16 k-points): 11 s on 4 vCPUs (AMD EPYC).", "Our DFT code, HSE06 single point with band energies (60 atoms, 16 k-points, bands at 4 k-points): 3.1 min on 32 vCPUs (AMD EPYC).", "Our DFT code, r²SCAN single point with band energies (60 atoms, 54 k-points, bands at 4 k-points): 25 s on 16 vCPUs (Intel Xeon).", "Our DFT code, r²SCAN DFPT Γ-point phonons, permittivity and Born charges with their ground state (60 atoms, 36 k-points, further k-points of its own for the field's response): 2.7 min on 16 vCPUs (Intel Xeon).", "pydefect, finite-size charge corrections, 7 runs: 2 to 3 s each on 4 vCPUs (AMD EPYC), summing to 16 s.", "Its runs, timed or not, include those on the perfect crystal, and any on an element, but not those behind its hull of competing phases."]}}